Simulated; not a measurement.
{"formula": "Cu2ZnSiTe2S2", "space_group": "Fmm2", "property": "dielectric response", "method": {"name": "r²SCAN perturbation theory, at 0 K", "program": "dft", "known_error": "In our tests against measurements, in r²SCAN, electronic permittivities over 5, in transition metals' compounds, were typically 16% too high (12 crystals), and static ones under 20 in those compounds were 13% off (10, mostly measured at room temperature)."}, "notes": ["In our tests on crystals that have gaps under 1.5 eV and no Pb or Bi, the electronic permittivity was up to 40% off.", "Our six compounds of Cu had electronic permittivities 15 to 38% too high.", "The indices and the reflectance, at normal incidence, hold well below the gap and above the vibrations, and the polarisability is by Clausius and Mossotti's relation. A single permittivity is a mean over directions, and the single index and the reflectance follow from the mean electronic permittivity. The principal indices are listed lowest first, and the birefringence is their spread.", "Tensors have x along a and y in the plane of a and b, and a Born tensor is that of the atom at its site's listed position, with a row for each direction of the field.", "The listed frequencies are harmonic, at Γ and transverse, with each degenerate set given once. Stability away from Γ wasn't calculated.", "The static permittivity is for a cell that keeps its shape, so it leaves out any part from a piezoelectric strain.", "The values leave out spin–orbit coupling.", "The remaining notes are on the crystal's structure and ground state.", "r²SCAN puts Cu's and Ag's filled d levels too high, so such a compound's gap is typically 0.6 to 1.1 eV too narrow, and can close."], "caution": "Some of these results are doubtful; see the notes after them.", "structure": {"cell": {"a": 7.853, "b": 8.047, "c": 11.154}, "sites": [["Cu", "8b", 0.25, 0.25, 0], ["Zn", "4a", 0, 0, 0.2111], ["Si", "4a", 0, 0, 0.7118], ["Te", "8c", 0, 0.2424, 0.852], ["S", "8d", 0.2293, 0, 0.5991]], "relaxed_in": "r²SCAN", "starting_structure": "a calculated one from the Open Quantum Materials Database"}, "values": {"static_permittivity": 11.8, "electronic_permittivity": 8.79, "ionic_permittivity": 2.98, "refractive_index": 2.97, "principal_refractive_indices": [2.863, 3.009, 3.022], "birefringence": 0.158, "reflectance_below_the_gap": 0.246, "electronic_polarisability_Å3_per_formula_unit": 30.4, "static_permittivity_tensor": [[13.2, 0, 0], [0, 11.6, 0], [0, 0, 10.5]], "electronic_permittivity_tensor": [[8.2, 0, 0], [0, 9.13, 0], [0, 0, 9.05]], "born_charges_e": [{"site": "Cu", "mean": 0.75, "tensor": [[0.76, 0.19, 0], [-0.08, 0.67, 0], [0, 0, 0.81]]}, {"site": "Zn", "mean": 2.22, "tensor": [[2.59, 0, 0], [0, 2.42, 0], [0, 0, 1.64]]}, {"site": "Si", "mean": 2.72, "tensor": [[2.88, 0, 0], [0, 2.57, 0], [0, 0, 2.72]]}, {"site": "Te", "mean": -1.19, "tensor": [[-0.53, 0, 0], [0, -1.8, -0.04], [0, -0.19, -1.24]]}, {"site": "S", "mean": -2.03, "tensor": [[-2.97, 0, 0.28], [0, -1.37, 0], [0.37, 0, -1.74]]}], "infrared_active_frequencies_cm-1": [60, 64, 94, 95, 111, 148, 153, 155, 173, 180, 189, 247, 248, 263, 281, 363, 417, 420], "permittivity_that_each_adds": [0.31, 0.15, 0.02, 0.0, 0.11, 0.12, 0.05, 0.64, 0.1, 0.04, 0.29, 0.05, 0.19, 0.11, 0.03, 0.21, 0.34, 0.23], "other_optical_frequencies_cm-1": [76, 168, 289], "highest_polar_longitudinal_frequency_cm-1": 444}, "ground_state": {"method": "r²SCAN", "program": "dft", "energy_above_hull_meV_per_atom": 81, "magnetic_order": "none"}, "notes_on_the_results": {"notes": ["The k-mesh may be coarse for the vibrations. It wasn't refined further, since a small error in their forces would change the static permittivity by under 4%.", "The least direct gap is only 0.42 eV in r²SCAN, whose gaps are usually too narrow, so the electronic permittivity and the figures that grow with it may be too large. In our tests r²SCAN's ε∞ was 7% above measurement in GaAs, but 29% in Cu₂O, whose band edge has d states.", "Of the 2.98 that the ions add to the mean permittivity, 0.64 comes from the vibration at 155 cm⁻¹ (kinetic energy 48% Cu, 19% S, 17% Zn and 10% Te), 0.34 from that at 417 cm⁻¹ (60% Si and 40% S) and 0.31 from that at 60 cm⁻¹ (59% Zn, 14% Cu, 12% Te and 11% S). The polar vibrations' mean frequency, weighted by what each adds and taken over inverse squares, is 125 cm⁻¹.", "The lowest optical vibration's kinetic energy is 59% Zn, 14% Cu, 12% Te and 11% S, and the highest one's 67% Si and 30% S."]}, "run_times": {"this_property": ["r²SCAN DFPT Γ-point phonons, permittivity and Born charges with their ground state (8 atoms, 245 k-points, further k-points of its own for the field's response): 1.8 min on 16 vCPUs (Intel Xeon)."]}}